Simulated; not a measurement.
{"formula": "C30H14F10", "space_group": "P-1", "property": "electric field gradients and quadrupole couplings", "method": {"name": "r²SCAN+rVV10", "program": "dft", "known_error": "In our tests on 74 crystals, 83 quadrupole couplings of various elements lay typically 10% from the measured ones, and within 25% four times in five, though small ones can be far off."}, "notes": ["The gradients are for atoms at rest. Vzz is the tensor's principal value of largest size. A coupling is the size of eQVzz/h, for the isotope's tabulated quadrupole moment Q (Stone, IAEA, INDC(NDS)-0833, 2021). A site's number counts its element's sites in the structure's order.", "Our tests had no ²H. Where water or a CH₃, NH₃ or NH₄ group turns, a measured coupling is an average, and can be far smaller."], "caution": "Some of these results are doubtful; see the notes after them.", "structure": {"cell": {"a": 5.953, "b": 7.264, "c": 12.818, "alpha": 79.56, "beta": 83.49, "gamma": 86.35}, "sites": [["C", "2i", 0.0087, 0.0162, 0.1897], ["C", "2i", 0.033, 0.2061, 0.5226], ["C", "2i", 0.0459, 0.5189, 0.7461], ["C", "2i", 0.0536, 0.6777, 0.5591], ["C", "2i", 0.0657, 0.0389, 0.704], ["C", "2i", 0.0671, 0.8499, 0.3691], ["C", "2i", 0.0607, 0.5288, 0.1515], ["C", "2i", 0.0671, 0.3719, 0.3357], ["C", "2i", 0.2258, 0.9645, 0.1514], ["C", "2i", 0.2862, 0.8014, 0.327], ["C", "2i", 0.2863, 0.4692, 0.1257], ["C", "2i", 0.2944, 0.3154, 0.3101], ["C", "2i", 0.365, 0.8565, 0.2208], ["C", "2i", 0.3926, 0.523, 0.0181], ["C", "2i", 0.3999, 0.3613, 0.2083], ["H", "2i", 0.0305, 0.3853, 0.9099], ["H", "2i", 0.2029, 0.1464, 0.5088], ["H", "2i", 0.2197, 0.4708, 0.7281], ["H", "2i", 0.2231, 0.6151, 0.549], ["H", "2i", 0.2852, 0.6087, 0.9637], ["H", "2i", 0.3905, 0.2342, 0.3709], ["H", "2i", 0.426, 0.6867, 0.8078], ["F", "2i", 0.1261, 0.881, 0.8768], ["F", "2i", 0.2765, 0.9825, 0.6711], ["F", "2i", 0.2977, 0.0183, 0.0494], ["F", "2i", 0.4289, 0.6971, 0.3899], ["F", "2i", 0.4261, 0.1948, 0.8158]], "relaxed_in": "r²SCAN+rVV10", "starting_structure": "a measured one from the Crystallography Open Database"}, "values": {"sites": {"C1": {"Vzz_1e21_V_per_m2": 4.34, "asymmetry": 0.4}, "C2": {"Vzz_1e21_V_per_m2": 2.04, "asymmetry": 0.93}, "C3": {"Vzz_1e21_V_per_m2": 2.96, "asymmetry": 0.15}, "C4": {"Vzz_1e21_V_per_m2": 2.9, "asymmetry": 0.32}, "C5": {"Vzz_1e21_V_per_m2": 4.31, "asymmetry": 0.56}, "C6": {"Vzz_1e21_V_per_m2": 1.24, "asymmetry": 0.33}, "C7": {"Vzz_1e21_V_per_m2": 2.82, "asymmetry": 0.22}, "C8": {"Vzz_1e21_V_per_m2": 2.75, "asymmetry": 0.26}, "C9": {"Vzz_1e21_V_per_m2": 3.94, "asymmetry": 0.56}, "C10": {"Vzz_1e21_V_per_m2": 4.28, "asymmetry": 0.51}, "C11": {"Vzz_1e21_V_per_m2": 2.91, "asymmetry": 0.19}, "C12": {"Vzz_1e21_V_per_m2": 2.81, "asymmetry": 0.2}, "C13": {"Vzz_1e21_V_per_m2": 4.29, "asymmetry": 0.39}, "C14": {"Vzz_1e21_V_per_m2": 2.75, "asymmetry": 0.44}, "C15": {"Vzz_1e21_V_per_m2": 2.94, "asymmetry": 0.12}, "H1": {"Vzz_1e21_V_per_m2": 2.83, "asymmetry": 0.06, "Vzz_axis": "towards a neighbouring C", "isotope": "2H", "quadrupole_coupling_size_MHz": 0.195, "highest_NQR_line_MHz": 0.15}, "H2": {"Vzz_1e21_V_per_m2": 2.87, "asymmetry": 0.1, "Vzz_axis": "towards a neighbouring C", "isotope": "2H", "quadrupole_coupling_size_MHz": 0.198, "highest_NQR_line_MHz": 0.154}, "H3": {"Vzz_1e21_V_per_m2": 2.85, "asymmetry": 0.07, "Vzz_axis": "towards a neighbouring C", "isotope": "2H", "quadrupole_coupling_size_MHz": 0.197, "highest_NQR_line_MHz": 0.151}, "H4": {"Vzz_1e21_V_per_m2": 2.85, "asymmetry": 0.07, "Vzz_axis": "towards a neighbouring C", "isotope": "2H", "quadrupole_coupling_size_MHz": 0.197, "highest_NQR_line_MHz": 0.151}, "H5": {"Vzz_1e21_V_per_m2": 2.84, "asymmetry": 0.08, "Vzz_axis": "towards a neighbouring C", "isotope": "2H", "quadrupole_coupling_size_MHz": 0.196, "highest_NQR_line_MHz": 0.151}, "H6": {"Vzz_1e21_V_per_m2": 2.9, "asymmetry": 0.07, "Vzz_axis": "towards a neighbouring C", "isotope": "2H", "quadrupole_coupling_size_MHz": 0.201, "highest_NQR_line_MHz": 0.154}, "H7": {"Vzz_1e21_V_per_m2": 2.88, "asymmetry": 0.07, "Vzz_axis": "towards a neighbouring C", "isotope": "2H", "quadrupole_coupling_size_MHz": 0.199, "highest_NQR_line_MHz": 0.153}, "F1": {"Vzz_1e21_V_per_m2": 29.1, "asymmetry": 0.1}, "F2": {"Vzz_1e21_V_per_m2": 28.3, "asymmetry": 0.14}, "F3": {"Vzz_1e21_V_per_m2": 29.0, "asymmetry": 0.16}, "F4": {"Vzz_1e21_V_per_m2": 28.3, "asymmetry": 0.16}, "F5": {"Vzz_1e21_V_per_m2": 29.1, "asymmetry": 0.12}}}, "ground_state": {"method": "r²SCAN+rVV10", "program": "dft", "energy_above_hull_meV_per_atom": 321, "magnetic_order": "none"}, "notes_on_the_results": {"notes": ["Where the asymmetry is near 1, Vzz's sign and axis say little.", "The remaining notes are on the crystal's structure and ground state.", "Its volume ends 5% smaller than in the measured structure from which it began. The calculation leaves out thermal and zero-point expansion.", "In our tests on crystals of molecules, so narrow a gap in r²SCAN+rVV10 was typically 25 to 40% narrower than HSE06's, which may itself be too narrow."]}, "run_times": {"this_property": ["r²SCAN+rVV10 single point with electric field gradients (54 atoms, 80 k-points): 37 s on 16 vCPUs (Intel Xeon)."]}}